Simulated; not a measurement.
{"formula": "HgAu2F8", "space_group": "P4/mcc", "property": "phonon spectrum", "method": {"name": "harmonic phonons by finite displacements in r²SCAN", "program": "The DFT code for the forces and phonopy 4.13 for the interpolation, with our own scripts for the force constants and sums", "known_error": "In our tests of r²SCAN on insulators without moments, the highest optical frequency at Γ, without any longitudinal shift, was typically 1.3% from the measured one (91 crystals) and the entropy at 298 K 1.2% (62), with nine in ten within about 6 and 4%, but one soft polar mode was 30% too low."}, "notes": ["The force constants are from frozen waves at 6 distinct wavevectors, on a superlattice that is at least 11 Å across.", "The LO–TO splitting is from Born charges and ε∞ found by perturbation theory with r²SCAN.", "The sums over the modes are given whether or not the crystal survives to each temperature, and leave out anharmonicity and thermal expansion.", "An instability between the calculated wavevectors could be missed, as could a weak one to a uniform strain.", "The Debye temperature is that of a Debye spectrum with the same mean frequency, and can lie far from the usual one, which rests on the sound waves.", "The dispersion's lines are in the reciprocal axes of the conventional cell, and run from Γ up to the wave that doubles the primitive cell. A point with * is interpolated, which is least sure for the lowest branches, and can make a real mode imaginary. At ζ = 0 the longitudinal modes have their shift for that direction.", "The values leave out spin–orbit coupling.", "The remaining notes are on the crystal's structure and ground state.", "In our tests on compounds of Rh, Ir, Pd, Pt or Au with oxygen or a halogen, the gap in r²SCAN was typically 30 to 50% narrower than HSE06's, which may itself be too wide.", "With spin–orbit coupling a gap in r²SCAN is usually too narrow, so it needn't be nearer the real one than the gap without."], "caution": "The crystal's structure or ground state is in some doubt; see the notes after the results.", "structure": {"cell": {"a": 5.786, "c": 10.452}, "sites": [["Hg", "2a", 0, 0, 0.25], ["Au", "4e", 0, 0.5, 0], ["F", "16n", 0.152, 0.3131, 0.1286]], "relaxed_in": "r²SCAN", "starting_structure": "a measured one from the Crystallography Open Database"}, "values": {"has_imaginary_modes": false, "highest_frequency_cm-1": 632, "optical_frequencies_at_gamma_cm-1": [39, 39, 46, 46, 46, 54, 70, 70, 76, 79, 79, 87, 88, 88, 94, 98, 98, 120, 120, 147, 150, 162, 162, 203, 204, 204, 212, 214, 215, 223, 223, 226, 226, 226, 239, 239, 240, 242, 242, 253, 259, 267, 267, 274, 282, 289, 289, 528, 528, 549, 549, 552, 552, 555, 560, 566, 567, 570, 570, 579, 582, 582, 632], "frequencies_at_zone_boundary_cm-1": {"Z": [24, 24, 24, 24, 45, 45, 50, 50, 62, 62, 62, 62, 84, 84, 84, 84, 105, 105, 105, 105, 106, 106, 148, 148, 184, 184, 184, 184, 208, 208, 214, 214, 223, 223, 224, 224, 235, 235, 241, 241, 241, 241, 256, 256, 280, 280, 280, 280, 280, 280, 534, 534, 534, 534, 557, 557, 569, 569, 572, 572, 572, 572, 574, 574, 629, 629], "M": [27, 39, 39, 40, 51, 51, 56, 59, 63, 64, 66, 66, 72, 74, 81, 81, 84, 96, 98, 98, 107, 120, 163, 163, 169, 170, 202, 202, 202, 211, 215, 215, 223, 223, 232, 232, 233, 235, 239, 239, 247, 250, 250, 252, 271, 271, 275, 277, 283, 293, 530, 536, 537, 552, 552, 555, 564, 564, 566, 566, 567, 577, 577, 583, 583, 618], "X": [32, 33, 40, 47, 49, 55, 60, 60, 60, 63, 66, 73, 74, 77, 84, 84, 86, 89, 92, 94, 97, 115, 169, 170, 173, 174, 180, 184, 190, 201, 204, 208, 221, 223, 232, 236, 242, 244, 244, 246, 247, 249, 250, 260, 267, 269, 279, 280, 288, 292, 531, 536, 537, 537, 555, 561, 563, 565, 571, 571, 572, 575, 580, 586, 602, 610], "A": [34, 34, 47, 47, 47, 47, 60, 60, 63, 63, 72, 72, 81, 81, 81, 81, 83, 83, 88, 88, 114, 114, 169, 169, 182, 182, 182, 182, 205, 205, 219, 219, 219, 219, 234, 234, 234, 234, 235, 235, 250, 250, 263, 263, 263, 263, 276, 276, 288, 288, 533, 533, 543, 543, 561, 561, 561, 561, 562, 562, 578, 578, 578, 578, 600, 600], "R": [37, 37, 43, 43, 45, 45, 57, 57, 61, 61, 77, 77, 82, 82, 83, 83, 84, 84, 91, 91, 108, 108, 166, 166, 172, 172, 182, 182, 199, 199, 212, 212, 214, 214, 237, 237, 242, 242, 244, 244, 248, 248, 260, 260, 264, 264, 284, 284, 288, 288, 537, 537, 538, 538, 552, 552, 560, 560, 572, 572, 573, 573, 587, 587, 607, 607]}, "dispersion_cm-1": {"(ζ, 0, 0)": {"ζ = 0": [0, 0, 0, 39, 39, 46, 46, 47, 54, 70, 73, 76, 79, 79, 87, 88, 92, 94, 98, 98, 120, 126, 147, 150, 162, 162, 203, 204, 204, 212, 214, 215, 223, 223, 225, 226, 226, 239, 240, 240, 242, 248, 253, 259, 267, 268, 274, 282, 289, 299, 528, 528, 549, 549, 552, 555, 560, 566, 567, 570, 570, 570, 579, 582, 609, 632], "ζ = 1/4*": [20, 22, 32, 38, 45, 52, 52, 55, 57, 64, 71, 74, 75, 78, 82, 88, 89, 94, 98, 98, 106, 118, 156, 163, 166, 168, 190, 195, 197, 208, 210, 215, 222, 224, 225, 230, 235, 242, 243, 243, 245, 248, 251, 261, 268, 273, 273, 278, 291, 295, 530, 530, 541, 545, 554, 562, 564, 566, 567, 568, 571, 572, 576, 585, 609, 619], "ζ = 1/2": [32, 33, 40, 47, 49, 55, 60, 60, 60, 63, 66, 73, 74, 77, 84, 84, 86, 89, 92, 94, 97, 115, 169, 170, 173, 174, 180, 184, 190, 201, 204, 208, 221, 223, 232, 236, 242, 244, 244, 246, 247, 249, 250, 260, 267, 269, 279, 280, 288, 292, 531, 536, 537, 537, 555, 561, 563, 565, 571, 571, 572, 575, 580, 586, 602, 610]}, "(ζ, ζ, 0)": {"ζ = 0": [0, 0, 0, 39, 39, 46, 46, 47, 54, 70, 73, 76, 79, 79, 87, 88, 92, 94, 98, 98, 120, 126, 147, 150, 162, 162, 203, 204, 204, 212, 214, 215, 223, 223, 225, 226, 226, 239, 240, 240, 242, 248, 253, 259, 267, 268, 274, 282, 289, 299, 528, 528, 549, 549, 552, 555, 560, 566, 567, 570, 570, 570, 579, 582, 609, 632], "ζ = 1/4*": [27, 28, 38, 42, 50, 50, 51, 57, 61, 61, 70, 71, 72, 81, 82, 83, 86, 94, 94, 100, 105, 116, 159, 166, 168, 175, 188, 191, 199, 206, 211, 212, 224, 224, 226, 230, 239, 240, 241, 243, 247, 251, 251, 258, 267, 275, 276, 276, 287, 295, 530, 533, 537, 548, 555, 558, 563, 563, 569, 569, 570, 575, 577, 582, 609, 614], "ζ = 1/2": [27, 39, 39, 40, 51, 51, 56, 59, 63, 64, 66, 66, 72, 74, 81, 81, 84, 96, 98, 98, 107, 120, 163, 163, 169, 170, 202, 202, 202, 211, 215, 215, 223, 223, 232, 232, 233, 235, 239, 239, 247, 250, 250, 252, 271, 271, 275, 277, 283, 293, 530, 536, 537, 552, 552, 555, 564, 564, 566, 566, 567, 577, 577, 583, 583, 618]}, "(0, 0, ζ)": {"ζ = 0": [0, 0, 0, 39, 39, 46, 46, 46, 54, 70, 70, 76, 79, 79, 87, 88, 88, 98, 98, 115, 120, 120, 147, 150, 162, 162, 203, 204, 204, 212, 214, 215, 223, 223, 225, 226, 228, 239, 239, 240, 242, 242, 253, 259, 267, 267, 278, 282, 289, 289, 528, 528, 549, 549, 552, 552, 555, 560, 567, 570, 570, 579, 582, 582, 625, 632], "ζ = 1/4*": [13, 13, 23, 33, 33, 47, 53, 54, 54, 64, 68, 68, 79, 79, 89, 89, 96, 98, 98, 113, 114, 114, 147, 150, 170, 170, 198, 198, 204, 212, 212, 215, 223, 223, 224, 225, 231, 238, 240, 240, 242, 242, 254, 258, 271, 271, 278, 282, 286, 286, 529, 529, 541, 541, 555, 559, 561, 561, 568, 570, 571, 577, 579, 579, 626, 631], "ζ = 1/2": [24, 24, 24, 24, 45, 45, 50, 50, 62, 62, 62, 62, 84, 84, 84, 84, 105, 105, 105, 105, 106, 106, 148, 148, 184, 184, 184, 184, 208, 208, 214, 214, 223, 223, 224, 224, 235, 235, 241, 241, 241, 241, 256, 256, 280, 280, 280, 280, 280, 280, 534, 534, 534, 534, 557, 557, 569, 569, 572, 572, 572, 572, 574, 574, 629, 629]}}, "density_of_states": {"bin_width_cm-1": 40, "percent_of_modes": [5, 16, 12, 1, 9, 14, 15, 4, 0, 0, 0, 0, 0, 9, 12, 3]}, "mean_frequency_cm-1": 258, "mean_frequency_by_element_cm-1": {"Hg": 91, "Au": 144, "F": 307}, "debye_temperature_of_the_mean_frequency_K": 494, "widest_gap_cm-1": 229, "branch_groups": [{"branches": 22, "range_cm-1": [0, 126], "kinetic_energy_percent": {"Au": 42, "F": 34, "Hg": 24}}, {"branches": 28, "range_cm-1": [147, 299], "kinetic_energy_percent": {"F": 92}}, {"branches": 16, "range_cm-1": [528, 632], "kinetic_energy_percent": {"F": 92}}], "zero_point_energy_meV_per_atom": 47.9, "vibrational_free_energy_meV_per_atom": {"50 K": 47, "100 K": 43, "200 K": 25, "298 K": -1, "600 K": -122, "1000 K": -339}, "vibrational_entropy_J_per_K_mol_atoms": {"50 K": 4.7, "100 K": 11.3, "200 K": 21.9, "298 K": 29.9, "600 K": 45.7, "1000 K": 58.1}, "isochoric_heat_capacity_J_per_K_mol_atoms": {"50 K": 6.8, "100 K": 12.4, "200 K": 18.4, "298 K": 21.1, "600 K": 23.8, "1000 K": 24.5}, "isochoric_specific_heat_at_298_K_J_per_g_K": 0.311, "mean_on_site_force_constant_N_per_m": {"Hg": 135, "Au": 559, "F": 143}, "rms_displacement_along_one_axis_at_298_K_Å": {"Hg": 0.111, "Au": 0.112, "F": 0.153}, "rms_displacement_along_one_axis_at_0_K_Å": {"Hg": 0.036, "Au": 0.036, "F": 0.069}, "rms_displacement_by_axis_at_298_K_Å": {"Hg": {"c": 0.102, "perpendicular to c": 0.115}, "Au": {"c": 0.118, "perpendicular to c": 0.109}, "F": {"c": 0.158, "perpendicular to c": 0.15}}}, "ground_state": {"method": "r²SCAN", "program": "dft", "energy_above_hull_meV_per_atom": 0, "magnetic_order": "none"}, "notes_on_the_results": {"notes": ["The optical frequencies at Γ are without the shift of the longitudinal modes, which takes none above the highest.", "The zone's boundary is listed only where a wave doubles the cell. The softest mode there has 48% of its kinetic energy on Au, 28% on Hg and 24% on F, and moves the atoms mostly perpendicular to c.", "The remaining notes are on the crystal's structure and ground state.", "Learned potentials relaxed some other structures of this formula and put them higher, and DFT didn't calculate them, so one may still be lower."]}, "run_times": {"this_property": ["r²SCAN single point (22 atoms, 64 k-points): 18 s on 4 vCPUs (AMD EPYC).", "r²SCAN single point, 46 runs: from 12 s (22 atoms, 64 k-points) to 44 s (44 atoms, 32 k-points) on 16 vCPUs (AMD EPYC), summing to 22 min.", "r²SCAN DFPT permittivity and Born charges with their ground state (22 atoms, 75 k-points, further k-points of its own for the field's response): 36 s on 16 vCPUs (AMD EPYC).", "phonopy, phonon spectrum and thermal properties from given force constants (22 atoms): 5 s on 4 vCPUs (Intel Xeon).", "phonopy, phonon density of states from given force constants (22 atoms): 2 s on 4 vCPUs (Intel Xeon).", "phonopy, phonon dispersion from given force constants (22 atoms): 2 s on 4 vCPUs (Intel Xeon).", "Together these used 6.1 vCPU-hours."]}}